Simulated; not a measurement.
{"formula": "Ce2IrPdGe4", "space_group": "Amm2", "property": "magnetic ground state among collinear orders", "method": {"name": "r²SCAN", "program": "dft", "known_error": "On compounds of Ce, Yb and the actinides in our tests, it told rightly whether a magnet has a net moment or is an antiferromagnet in 29 of 41, and gave moments to 30 of 43 that have no magnetic order. Its competing phases and elements may have used any of our builds. Put on one zero, their energies agreed within 0.13 meV per atom in nine of ten, but about one magnetic run in fifty ended in another state."}, "notes": ["The moments are spins alone, and a site's is that within a sphere whose radius is about 0.4 of its atom's shortest bond.", "A label such as Ce1 counts that element's sites, in the structure's order.", "The values with spin–orbit coupling rest on a further run, with no atom moved and the spins started along c. All the others leave it out. A small change in Ce's spin doesn't show that the coupling matters little.", "r²SCAN leaves the 4f electron of trivalent Ce at the Fermi level, which can make an insulator a metal. A partly filled 4f shell has several states in r²SCAN, and a calculation can end in one that is up to 0.1 eV per atom above the lowest.", "r²SCAN can give a metal moments that are too large, or that the real one lacks, and can choose the wrong order.", "The moment on Ce is the spin alone, without the orbital moment, which opposes the spin and is usually larger."], "caution": "Some of these results are doubtful; see the notes after them.", "structure": {"cell": {"a": 4.4, "b": 4.345, "c": 17.131}, "sites": [["Ce", "2a", 0, 0, 0], ["Ce", "2b", 0.5, 0, 0.2185], ["Ir", "2a", 0, 0, 0.7894], ["Pd", "2b", 0.5, 0, 0.4317], ["Ge", "2a", 0, 0, 0.3599], ["Ge", "2a", 0, 0, 0.6491], ["Ge", "2b", 0.5, 0, 0.5748], ["Ge", "2b", 0.5, 0, 0.8578]], "relaxed_in": "r²SCAN", "starting_structure": "a calculated one from the Open Quantum Materials Database"}, "values": {"magnetic_order": "antiferromagnetic", "kind_of_order_is_decided_in_this_method": false, "net_moment_μB_per_formula_unit": 0.0, "site_moments_μB": {"Ce1": [0.96, -0.96], "Ce2": [0.92, -0.92]}, "with_spin_orbit": {"sizes_of_spin_moments_μB": {"Ce": 0.91}}, "without_it_on_the_same_k_points": {"sizes_of_spin_moments_μB": {"Ce": 0.94}}, "list_of_orders": [{"order": "the ground state's order (spins opposed in none of the Ce1–Ce2 pairs at 4.33 Å, all of the Ce1–Ce1 pairs at 4.34 Å and all of the Ce2–Ce2 pairs at 4.34 Å)", "energy_meV_per_magnetic_atom": -98}, {"order": "spins opposed in half of the Ce1–Ce2 pairs at 4.33 Å, all of the Ce1–Ce1 pairs at 4.34 Å and none of the Ce2–Ce2 pairs at 4.34 Å", "energy_meV_per_magnetic_atom": -95}, {"order": "spins opposed in half of the Ce1–Ce2 pairs at 4.33 Å, all of the Ce1–Ce1 pairs at 4.34 Å and all of the Ce2–Ce2 pairs at 4.34 Å", "energy_meV_per_magnetic_atom": -94}, {"order": "spins opposed in all of the Ce1–Ce2 pairs at 4.33 Å, all of the Ce1–Ce1 pairs at 4.34 Å and all of the Ce2–Ce2 pairs at 4.34 Å", "energy_meV_per_magnetic_atom": -93}, {"order": "parallel spins", "energy_meV_per_magnetic_atom": 0}]}, "ground_state": {"method": "r²SCAN", "program": "dft", "energy_above_hull_meV_per_atom": 16}, "notes_on_the_results": {"notes": ["By their coarse meshes of k-points, the list's energies can be several meV off.", "The magnetic order is undecided, since the states that were compared may fill their orbitals differently. The values are for the one that ends lowest. Spins are opposed in all of the Ce1–Ce1 pairs at 4.34 Å and in all of the Ce2–Ce2 pairs at 4.34 Å. The spins form (011) layers 0.9 to 3.3 Å apart, two up and two down.", "This is the lowest state found from 12 collinear starts. The list's distances and energies, per Ce, are from rougher runs with fewer k-points, on the structure relaxed from parallel spins. With the two compared states relaxed and with the full k-points, this state lies 86 meV per Ce below parallel spins. The list leaves out further states, from −93 up.", "Started afresh as the opposed orders were, parallel spins lie at −57 meV per Ce too, with another filling of the orbitals. So the differences from parallel spins in the list aren't couplings of the spins, and the order is in doubt."]}}